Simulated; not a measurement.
{"formula": "IrInH6", "space_group": "C2", "property": "band gap", "method": {"name": "HSE06, without phonons or spin–orbit coupling, but for the values that name the coupling", "program": "dft", "known_error": "In our tests on nine compounds of Pd, Pt or Ir without moments, none an oxide, fluoride or chloride, HSE06 missed the measured gap by 0.3 eV on average, either way."}, "notes": ["If this gap lies between the filled and the empty d levels of Ir, excitations within that shell can absorb light far below it.", "HSE06's band edges were sought on its k-mesh, at points where the ground state's bands lie at or near their edges, and where its own levels pointed to a narrower gap. So a place that symmetry doesn't fix is usually taken from those bands, and is only rough.", "The change that spin–orbit coupling makes to the gap is from HSE06 made self-consistent with it.", "Coordinates of k are in the reciprocal axes of the conventional cell."], "structure": {"cell": {"a": 4.713, "b": 7.943, "c": 4.848, "beta": 115.84}, "sites": [["Ir", "2a", 0, 0, 0], ["In", "2a", 0, 0.663, 0], ["H", "4c", 0.1627, 0.9666, 0.7652], ["H", "4c", 0.1882, 0.1492, 0.2504], ["H", "4c", 0.2775, 0.884, 0.2628]], "relaxed_in": "r²SCAN+rVV10", "starting_structure": "a guess, made by putting other elements into another crystal's structure, and relaxing or resizing it with learned potentials"}, "values": {"band_gap_eV": 3.48, "gap_type": "indirect", "valence_top_at": "Γ", "conduction_bottom_at": "near k = (0.18, 1, −0.54)", "least_direct_gap_eV": 4.65, "least_direct_gap_at": "zone-boundary point k = (0, 0, 0.5)", "band_gap_with_spin_orbit_eV": 3.36, "least_direct_gap_with_spin_orbit_eV": 4.47}, "ground_state": {"method": "r²SCAN+rVV10", "program": "dft", "energy_above_hull_meV_per_atom": 0, "band_gap_eV": 2.85, "band_gap_with_spin_orbit_eV": 2.73, "magnetic_order": "none"}, "run_times": {"this_property": ["HSE06 single point with band energies, 2 runs (8 atoms): 6 s (60 k-points, bands at 2 k-points) and 11 s (5×5×5 k-mesh, bands at 4 k-points) on 16 vCPUs (Intel Xeon).", "HSE06+SOC single point with band energies (8 atoms, 60 k-points, bands at 2 k-points): 30 s on 16 vCPUs (Intel Xeon).", "Together these used 13 vCPU-minutes."]}}